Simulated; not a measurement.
{"material": "amorphous Hf₆₆Si₂₅Al₉ oxide", "family": "amorphous high-κ oxides", "design": {"base": "Hf", "second": "Si", "second_percent": 25, "third": "Al", "third_percent": 9, "fourth": null, "fourth_percent": 0, "nitrogen": 0}, "nominal_atomic_percent": {"Al": 3.05, "Hf": 22.34, "O": 66.16, "Si": 8.46}, "method": "One cell of this glass, which learned potentials quenched from the melt and DFT then relaxed. One cell's values scatter about the glass's. Springs kept the hot anions from pairing. So fast a quench leaves more disorder than a real glass has, and the composition may really crystallise or unmix. VASP then calculated the cells in r²SCAN+rVV10 at one k-point, without spin. A learned potential proposes how the ions follow a strain or a field, and directions in which it slides are pinned. That can leave one cell's modulus a fifth too high. The moduli are Voigt's averages, an upper bound. Neighbours are counted within 1.32 times the cation's usual distance to its three nearest anions, and their means are over the cations. The mean bond length averages each kind of bond's median. The formation energy is from the elements' crystals and molecules, with no correction. The electrons' responses are plain r²SCAN's. The spectrum is of independent electrons on a finer mesh, with the empty bands raised by HSE06's shift. Tauc's line is fitted where α is 30,000 to 200,000 per cm, and no gap is given where it ends well below the cells' lowest transitions. The index is at 633 nm, from ε∞ in a finite field, with that spectrum's dispersion.", "check_against_measurements": {"summary": "Against measurements on dense films and bulk glasses of oxides and oxynitrides, this method's mean error, and its root-mean-square error in a change, were: density 1% low and 5% (45 cases); Young's modulus 18% low and 21% (29 cases); index 1% high and 3% (34 cases); dielectric constant κ 3% low and 37% (76 cases); Tauc gap 13% low and 23% (31 cases, and 1 with no value). Over amorphous materials of all sorts, they were 1% high and 2% for 50 bond lengths, and 1% high and 13% for 53 coordination numbers. No formation energy or thermal conductivity was compared.", "properties": {"density": {"bar": "met", "least_change_taken_as_resolved": "12%"}, "Young's modulus": {"bar": "missed, with an error in a change of 21% (23% among films), against a bar of 11% and 64% for predicting no change", "least_change_taken_as_resolved": "26%"}, "refractive index": {"bar": "missed, with an error in a change of 4.1% among films, against a bar of 3.5% and 19% for predicting no change", "least_change_taken_as_resolved": "7%"}, "dielectric constant κ": {"bar": "missed, with an error in a change of 37% (45% among films), against a bar of 15% and 90% for predicting no change", "least_change_taken_as_resolved": "57%"}, "Tauc gap": {"bar": "missed, with an error in a change of 23%, against a bar of 9% and 39% for predicting no change", "least_change_taken_as_resolved": "26%"}, "mean bond length": {"bar": "missed, with an error in a change of 2.7% among films, against a bar of 2% and 22% for predicting no change", "least_change_taken_as_resolved": "4%"}, "mean coordination number": {"bar": "missed, with an error in a change of 13% (15% among films), against a bar of 10% and 69% for predicting no change", "least_change_taken_as_resolved": "17%"}}}, "atoms_in_the_cell": {"Al": 2, "Hf": 23, "O": 67, "Si": 9}, "density_g_per_cm3": 7.213, "youngs_modulus_gpa": 132.032, "mean_coordination": 5.559, "mean_bond_length_angstrom": 2.007, "formation_energy_ev_per_atom": -3.465, "static_dielectric_constant": 13.641, "refractive_index": 1.92, "tauc_gap_ev": 5.673, "bulk_modulus_gpa": 118.889, "shear_modulus_gpa": 50.206, "electronic_dielectric_constant": 3.597, "hse06_gap_between_levels_at_gamma_ev": 5.333, "failures": [], "structure_from_the_learned_potential": {"cubic_cell_side_angstrom": 10.817, "positions_angstrom": {"Al": [[4.615, 2.481, 5.937], [2.27, 0.795, 3.553]], "Hf": [[0.138, 1.961, 6.769], [5.472, 3.217, 10.141], [3.101, 5.272, 7.804], [2.443, 4.229, 4.791], [5.247, 3.884, 2.734], [8.656, 2.78, 9.23], [8.865, 3.387, 2.306], [8.433, 8.014, 10.203], [2.464, 6.208, 1.932], [10.472, 4.876, 0.216], [4.212, 9.07, 2.183], [3.289, 7.845, 5.228], [2.751, 10.655, 6.864], [8.109, 8.719, 2.458], [2.827, 8.584, 10.001], [0.244, 10.412, 9.217], [5.978, 6.66, 0.788], [8.61, 7.091, 5.839], [0.028, 10.114, 5.002], [6.043, 10.775, 9.592], [5.306, 7.752, 7.943], [8.143, 3.227, 5.344], [0.462, 9.321, 1.61]], "O": [[6.934, 1.819, 10.06], [2.051, 1.827, 7.945], [0.792, 8.693, 10.256], [3.912, 7.243, 0.757], [7.173, 3.895, 3.367], [4.16, 2.93, 4.267], [9.031, 2.828, 7.114], [9.369, 9.271, 8.68], [7.612, 5.278, 6.315], [8.616, 1.445, 2.458], [1.184, 5.353, 3.524], [7.355, 1.49, 4.872], [5.702, 4.633, 0.753], [6.54, 7.106, 9.726], [1.194, 10.277, 3.243], [9.589, 3.618, 4.127], [9.112, 9.192, 6.078], [4.783, 9.201, 9.304], [1.274, 5.658, 8.33], [9.908, 6.507, 9.785], [6.047, 1.691, 2.66], [7.43, 7.566, 4.152], [4.36, 0.899, 6.519], [4.403, 1.527, 9.39], [9.89, 6.7, 4.413], [0.473, 10.692, 7.189], [10.171, 4.223, 8.999], [8.559, 3.808, 0.211], [6.899, 3.985, 8.705], [6.032, 8.416, 1.768], [1.782, 9.075, 5.663], [0.444, 0.361, 0.543], [1.808, 1.969, 2.385], [10.724, 2.984, 1.05], [1.912, 0.88, 5.263], [5.271, 6.817, 5.621], [3.511, 3.739, 6.545], [3.481, 7.073, 8.724], [9.876, 6.421, 7.165], [0.539, 7.295, 2.139], [7.32, 9.632, 10.401], [3.606, 3.806, 9.253], [9.766, 5.329, 2.081], [4.091, 8.944, 6.777], [5.069, 10.727, 0.767], [10.056, 1.378, 9.025], [3.415, 4.754, 2.832], [2.664, 6.017, 5.837], [0.962, 3.462, 5.776], [6.113, 3.358, 6.324], [4.459, 2.539, 1.145], [9.394, 9.067, 0.869], [10.065, 1.066, 5.251], [2.89, 7.766, 3.216], [7.12, 10.23, 3.193], [5.599, 6.092, 2.998], [4.953, 8.629, 4.073], [7.355, 8.077, 7.369], [5.248, 5.612, 7.773], [2.02, 2.181, 10.538], [9.812, 9.257, 3.385], [7.215, 10.65, 7.844], [2.311, 10.167, 8.869], [3.87, 0.28, 2.91], [2.556, 9.387, 1.043], [7.953, 7.015, 1.127], [1.524, 5.342, 0.429]], "Si": [[6.437, 4.646, 7.27], [8.255, 9.493, 7.465], [1.051, 1.839, 0.973], [10.674, 6.174, 3.149], [2.928, 2.253, 9.223], [7.373, 0.959, 3.364], [4.799, 1.087, 1.803], [10.511, 5.746, 8.428], [5.835, 7.226, 4.161]]}}, "structure_relaxed_by_dft": {"cubic_cell_side_angstrom": 10.808, "positions_angstrom": {"Al": [[4.611, 2.463, 5.929], [2.271, 0.811, 3.563]], "Hf": [[0.132, 1.966, 6.792], [5.465, 3.217, 10.137], [3.106, 5.264, 7.795], [2.433, 4.21, 4.793], [5.236, 3.876, 2.735], [8.64, 2.775, 9.213], [8.852, 3.391, 2.293], [8.418, 8.006, 10.172], [2.469, 6.206, 1.936], [10.455, 4.885, 0.208], [4.223, 9.071, 2.19], [3.272, 7.83, 5.224], [2.75, 10.632, 6.864], [8.103, 8.71, 2.433], [2.828, 8.569, 9.99], [0.254, 10.406, 9.208], [5.975, 6.639, 0.79], [8.594, 7.09, 5.83], [0.023, 10.121, 5.0], [6.036, 10.771, 9.586], [5.305, 7.738, 7.935], [8.14, 3.21, 5.325], [0.463, 9.32, 1.615]], "O": [[6.924, 1.821, 10.061], [2.039, 1.821, 7.95], [0.799, 8.681, 10.234], [3.917, 7.228, 0.758], [7.164, 3.886, 3.381], [4.145, 2.892, 4.259], [9.01, 2.832, 7.113], [9.363, 9.269, 8.669], [7.608, 5.28, 6.307], [8.605, 1.442, 2.435], [1.188, 5.345, 3.531], [7.346, 1.472, 4.856], [5.716, 4.61, 0.77], [6.518, 7.096, 9.713], [1.189, 10.291, 3.246], [9.59, 3.6, 4.108], [9.106, 9.191, 6.065], [4.778, 9.201, 9.285], [1.281, 5.663, 8.336], [9.9, 6.509, 9.764], [6.041, 1.704, 2.64], [7.426, 7.569, 4.143], [4.362, 0.891, 6.548], [4.4, 1.511, 9.398], [9.884, 6.716, 4.403], [0.48, 10.679, 7.177], [10.16, 4.22, 8.977], [8.547, 3.83, 0.201], [6.884, 3.975, 8.692], [6.03, 8.387, 1.777], [1.779, 9.077, 5.638], [0.457, 0.361, 0.545], [1.8, 1.983, 2.393], [10.697, 2.981, 1.031], [1.916, 0.893, 5.27], [5.277, 6.827, 5.633], [3.511, 3.723, 6.535], [3.492, 7.053, 8.733], [9.873, 6.423, 7.146], [0.554, 7.292, 2.143], [7.307, 9.617, 10.406], [3.61, 3.794, 9.237], [9.767, 5.325, 2.079], [4.066, 8.925, 6.779], [5.068, 10.707, 0.775], [10.06, 1.384, 9.009], [3.421, 4.76, 2.856], [2.67, 6.003, 5.841], [0.947, 3.482, 5.815], [6.109, 3.35, 6.301], [4.433, 2.537, 1.139], [9.401, 9.036, 0.85], [10.052, 1.085, 5.256], [2.892, 7.758, 3.22], [7.086, 10.219, 3.149], [5.601, 6.081, 3.006], [4.945, 8.631, 4.08], [7.356, 8.077, 7.376], [5.239, 5.6, 7.756], [2.023, 2.187, 10.536], [9.8, 9.262, 3.373], [7.214, 10.659, 7.844], [2.314, 10.164, 8.866], [3.859, 0.284, 2.91], [2.551, 9.351, 1.055], [7.947, 7.002, 1.112], [1.525, 5.336, 0.439]], "Si": [[6.432, 4.635, 7.252], [8.252, 9.499, 7.452], [1.048, 1.848, 0.975], [10.671, 6.171, 3.149], [2.929, 2.243, 9.22], [7.363, 0.951, 3.343], [4.785, 1.09, 1.799], [10.508, 5.745, 8.41], [5.833, 7.227, 4.162]]}}, "run_times": ["melt and quench on the learned potential PET-MAD-S 1.6, 6 runs (98 to 101 atoms): 4,158 to 5,139 s each on 4 vCPUs (Intel Xeon).", "r²SCAN+rVV10 relaxation in VASP, 6 runs (98 to 101 atoms): 270 to 1,483 s each on 16 vCPUs (AMD EPYC, Intel Xeon).", "r²SCAN response to a field in VASP, 4 runs (100 to 101 atoms): 745 to 1,637 s each on 16 vCPUs (AMD EPYC, Intel Xeon).", "r²SCAN+rVV10 force constants in VASP, 4 runs (100 to 101 atoms): 518 to 784 s each on 16 vCPUs (AMD EPYC, Intel Xeon).", "r²SCAN+rVV10 elastic constants in VASP, 6 runs (98 to 101 atoms): 739 to 1,268 s each on 16 vCPUs (AMD EPYC, Intel Xeon).", "HSE06 levels in VASP, 4 runs (100 to 101 atoms): 141 to 313 s each on 16 vCPUs (AMD EPYC, Intel Xeon).", "r²SCAN optical spectrum in VASP, 4 runs (100 to 101 atoms): 512 to 1,023 s each on 16 vCPUs (AMD EPYC, Intel Xeon)."]}